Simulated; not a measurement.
{"formula": "Y3NiAl2", "space_group": "Pnma", "property": "Bader charges", "method": {"name": "r²SCAN, with Bader's analysis of the density", "program": "our DFT code", "known_error": "In our tests on over 100 crystals, our DFT code's and VASP's mean charges of an element differed by 0.01 e in the median, and by about 0.3 e at most, in perchlorates, where our DFT code's match a calculation with all the electrons."}, "notes": ["Sites are numbered by element in the order of the structure's list, and are given only where an element's atoms differ by 0.05 e or more.", "A Bader charge is not an oxidation state: in a salt it's usually smaller, and in an alloy it also counts how the atoms share the space.", "Our own script averages the atoms' charges, and gives any maximum of the density on a bond between two like atoms of a non-metal or metalloid to those atoms.", "Electrons between the atoms, as in an electride, count as an atom's unless the density has a maximum there."], "caution": "The crystal's structure or ground state is in some doubt; see the notes after the results.", "structure": {"cell": {"a": 11.738, "b": 4.378, "c": 11.089}, "sites": [["Y", "4c", 0.0506, 0.25, 0.1277], ["Y", "4c", 0.2194, 0.25, 0.8113], ["Y", "4c", 0.3844, 0.25, 0.0673], ["Ni", "4c", 0.12, 0.25, 0.3798], ["Al", "4c", 0.2974, 0.25, 0.5112], ["Al", "4c", 0.4737, 0.25, 0.8114]], "relaxed_in": "r²SCAN", "starting_structure": "a calculated one from the Alexandria database"}, "values": {"mean_charges_e": {"Y": 1.46, "Ni": -2.04, "Al": -1.17}, "charges_of_unlike_sites_e": {"Al1": -1.52, "Al2": -0.82}, "mean_basin_volumes_Å3": {"Y": 18.7, "Ni": 25.8, "Al": 30.3}}, "ground_state": {"method": "r²SCAN", "program": "our DFT code", "energy_above_hull_meV_per_atom": 55, "magnetic_order": "ferromagnetic"}, "notes_on_the_results": {"notes": ["The remaining notes are on the crystal's structure and ground state.", "DFT often gives a metal weak moments that the real one lacks, so this one's may not be real."]}, "run_times": {"this_property": ["Our DFT code, r²SCAN single point with Bader charges (24 atoms, 144 k-points, spin-polarised): 3.7 min on 16 vCPUs (Intel Xeon)."]}}